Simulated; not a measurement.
{"formula": "AgPuTeSe", "space_group": "C2/m", "property": "band gap", "method": {"name": "HSE06, without phonons or spin–orbit coupling", "program": "dft", "known_error": "We have no test on such magnets, and in our tests on four magnetic dioxides of actinides HSE06 missed the measured gap by 0.3 eV on average."}, "notes": ["Whether the gap is direct is judged in the zone of the magnetic cell, which is twice as large as the crystal's primitive cell and folds its bands.", "Spin–orbit coupling, which is left out, splits a partly filled f shell, and may change this gap markedly.", "The remaining notes are on the crystal's structure and ground state.", "A partly filled 5f shell has several states in r²SCAN, and a calculation can end in one that is up to 0.1 eV per atom above the lowest, with another gap and another ranking of the magnetic orders. An order of the 5f electrons can distort a crystal far more here than it really does: in our tests it strained a cubic one by 3.5%.", "r²SCAN puts the filled 5f levels of plutonium too high and the empty ones too low, so the real gap may be much wider than r²SCAN's.", "r²SCAN+rVV10 can choose the wrong magnetic order, or give one to a crystal that really has none."], "caution": "The crystal's structure or ground state is in some doubt; see the notes after the results.", "values": {"band_gap_eV": 1.68, "gap_type": "indirect", "least_direct_gap_eV": 1.94, "band_gap_with_spin_orbit_eV": null}, "structure": {"cell": {"a": 8.036, "b": 4.737, "c": 11.727, "beta": 99.95}, "sites": [["Ag", "4i", 0.2386, 0, 0.0783], ["Pu", "4i", 0.3774, 0, 0.6694], ["Te", "4i", 0.0841, 0, 0.8369], ["Se", "4i", 0.3061, 0, 0.41]], "relaxed_in": "r²SCAN+rVV10", "starting_structure": "a calculated one from the Alexandria database"}, "ground_state": {"method": "r²SCAN+rVV10", "program": "dft", "energy_above_hull_meV_per_atom": 54, "band_gap_eV": 0.32, "band_gap_with_spin_orbit_eV": 0.34, "magnetic_order": "antiferromagnetic", "kind_of_order_is_decided_in_this_method": false}, "notes_on_the_results": {"notes": ["HSE06 with spin–orbit coupling isn't set up here for magnets. The change that the coupling makes in r²SCAN+rVV10 would leave a gap of 1.70 eV, but what it does to this partly filled shell there needn't hold in HSE06.", "The remaining notes are on the crystal's structure and ground state.", "The crystal's relaxation began in space group R-3m with 8 atoms in the primitive cell, and didn't keep that symmetry.", "The ground state's moments on plutonium are the spins alone, without the orbital moments that spin–orbit coupling brings. The real moments on plutonium, and their order, may be quite different, or they may vanish.", "The magnetic order is undecided, since the lowest states are too close to rank with confidence.", "The ground state's band edges weren't searched for again with spin–orbit coupling, so its gap with that may be too wide."]}, "run_times": {"this_property": ["HSE06 single point with band energies, 2 runs (16 atoms, 21 k-points, bands at 6 k-points, spin-polarised): 18 to 25 min each on 16 vCPUs.", "PBEsol+U single point, with its SCF unconverged (16 atoms, 12 k-points, spin-polarised): 91 s on 4 vCPUs (Intel Xeon).", "PBEsol+U single point, 2 runs (16 atoms, 12 k-points, spin-polarised): 11 s to 16 min each on 4 vCPUs.", "PBEsol+U search for the lowest filling of the orbitals (16 atoms, 12 k-points, spin-polarised, light settings): 6.5 min on 4 vCPUs (Intel Xeon).", "Together these used 13 vCPU-hours."]}}